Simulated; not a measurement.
{"series": "on several surfaces: SiMe₃(NMe₂) dissociates at its bond to NMe₂", "what_changes": "the surface", "about": "These values are gathered from the members' own records, and the series may have further members that aren't given here. A pair of members is compared in the methods that have both. The methods disagree on it if two put it in opposite orders, each by more than any stated margin, and it's otherwise too close to tell if one is within that margin. Signs are counted likewise. A percentage is null where the mean size is within the margin. Agreement between methods doesn't show that they're right.", "quantities": [{"quantity": "the barrier from the lowest earlier minimum on the surface to the saddle, in eV", "methods_and_checks": ["Plane-wave PAW DFT on slabs in VASP 6.6.1, with no zero-point terms. A learned potential proposed the structures, r²SCAN+rVV10 converged them, and any other method is a single point on those. This sort of step missed our check against measurements. Against 2 measured activation energies of water's and methanol's sticking on Si(001), with zero-point terms added, r²SCAN+rVV10 was off by 0.45 eV on average (123% of their mean size), and too low in each. On the same structures the error was 0.27 eV (74%) in HSE06-D3(BJ), 0.33 eV (92%) in rev-vdW-DF2, 0.15 eV (40%) in RPBE. An apparent activation energy of sticking is only a rough measure of the saddle's energy from the gas. No precursor was checked. These checks, and any counts of repeated searches, are from calculations in our DFT code, another code. On our DFT code's structures for 81 cases, VASP's barriers and energies differed from that code's by a mean 0.016 eV in r²SCAN+rVV10 (1.4% of their mean size), by 0.009 eV or less in HSE06-D3(BJ) and RPBE (under 1%), and by 0.031 eV in rev-vdW-DF2 (3%). In the 38 quickest of 64 cases that were repeated whole, r²SCAN+rVV10's values differed by a median 0.013 eV (1%). But three of those searches ended with another path or site, and had values up to fourfold, or 1.5 eV, apart. RPBE has no dispersion term, so can put a state that dispersion binds, as it does a large adsorbed molecule, far too high. The methods' agreement is therefore also counted without it."], "members": [{"member": "bare amorphous Al₂O₃", "note": "It lies at whichever site of one amorphous patch its own search chose, so a difference from another member can be that of their sites.", "r²SCAN+rVV10": 0.43, "HSE06-D3(BJ)": 0.37, "rev-vdW-DF2": 0.41, "RPBE": 0.61}, {"member": "bare amorphous HfO₂", "note": "It lies at whichever site of one amorphous patch its own search chose, so a difference from another member can be that of their sites.", "r²SCAN+rVV10": 0.81, "HSE06-D3(BJ)": 0.8, "rev-vdW-DF2": 0.77, "RPBE": 1.16}, {"member": "bare amorphous InGaZnO₄", "note": "Its own record lists a doubt. It lies at whichever site of one amorphous patch its own search chose, so a difference from another member can be that of their sites. Its saddle is very loose, or another motion's.", "r²SCAN+rVV10": 0.96, "HSE06-D3(BJ)": 1.01, "rev-vdW-DF2": 0.94, "RPBE": 1.09}], "agreement": {"margin": 0.03, "all methods but RPBE": {"on_each_member's_sign": {"agree": 3, "disagree": 0}, "on_each_pair's_order": {"agree": 3, "disagree": 0}}, "all methods": {"on_each_member's_sign": {"agree": 3, "disagree": 0}, "on_each_pair's_order": {"agree": 2, "disagree": 1}}, "HSE06-D3(BJ) against r²SCAN+rVV10": {"on_each_member's_sign": {"agree": 3, "disagree": 0}, "on_each_pair's_order": {"agree": 3, "disagree": 0}, "mean_difference": -0.00667, "mean_absolute_difference_as_percent_of_the_mean_size": 5.5, "mean_absolute_difference_in_changes_between_members_as_percent_of_their_mean_size": 20.8}, "rev-vdW-DF2 against r²SCAN+rVV10": {"on_each_member's_sign": {"agree": 3, "disagree": 0}, "on_each_pair's_order": {"agree": 3, "disagree": 0}, "mean_difference": -0.0267, "mean_absolute_difference_as_percent_of_the_mean_size": 3.6, "mean_absolute_difference_in_changes_between_members_as_percent_of_their_mean_size": 3.8}, "RPBE against r²SCAN+rVV10": {"on_each_member's_sign": {"agree": 3, "disagree": 0}, "on_each_pair's_order": {"agree": 2, "disagree": 1}, "mean_difference": 0.22, "mean_absolute_difference_as_percent_of_the_mean_size": 30.0, "mean_absolute_difference_in_changes_between_members_as_percent_of_their_mean_size": 41.5}}}, {"quantity": "the largest rise on the whole way from the reactants to the products, any desorption included, in eV", "methods_and_checks": ["Plane-wave PAW DFT on slabs in VASP 6.6.1, with no zero-point terms. A learned potential proposed the structures, r²SCAN+rVV10 converged them, and any other method is a single point on those. This sort of step missed our check against measurements. Against 2 measured activation energies of water's and methanol's sticking on Si(001), with zero-point terms added, r²SCAN+rVV10 was off by 0.45 eV on average (123% of their mean size), and too low in each. On the same structures the error was 0.27 eV (74%) in HSE06-D3(BJ), 0.33 eV (92%) in rev-vdW-DF2, 0.15 eV (40%) in RPBE. An apparent activation energy of sticking is only a rough measure of the saddle's energy from the gas. No precursor was checked. These checks, and any counts of repeated searches, are from calculations in our DFT code, another code. On our DFT code's structures for 81 cases, VASP's barriers and energies differed from that code's by a mean 0.016 eV in r²SCAN+rVV10 (1.4% of their mean size), by 0.009 eV or less in HSE06-D3(BJ) and RPBE (under 1%), and by 0.031 eV in rev-vdW-DF2 (3%). In the 38 quickest of 64 cases that were repeated whole, r²SCAN+rVV10's values differed by a median 0.013 eV (1%). But three of those searches ended with another path or site, and had values up to fourfold, or 1.5 eV, apart. RPBE has no dispersion term, so can put a state that dispersion binds, as it does a large adsorbed molecule, far too high. The methods' agreement is therefore also counted without it."], "members": [{"member": "bare amorphous Al₂O₃", "note": "It lies at whichever site of one amorphous patch its own search chose, so a difference from another member can be that of their sites.", "r²SCAN+rVV10": 0.43, "HSE06-D3(BJ)": 0.37, "rev-vdW-DF2": 0.41, "RPBE": 0.61}, {"member": "bare amorphous HfO₂", "note": "It lies at whichever site of one amorphous patch its own search chose, so a difference from another member can be that of their sites.", "r²SCAN+rVV10": 0.81, "HSE06-D3(BJ)": 0.8, "rev-vdW-DF2": 0.77, "RPBE": 1.35}, {"member": "bare amorphous InGaZnO₄", "note": "Its own record lists a doubt. It lies at whichever site of one amorphous patch its own search chose, so a difference from another member can be that of their sites. Its saddle is very loose, or another motion's.", "r²SCAN+rVV10": 0.96, "HSE06-D3(BJ)": 1.01, "rev-vdW-DF2": 0.94, "RPBE": 1.09}], "agreement": {"margin": 0.03, "all methods but RPBE": {"on_each_member's_sign": {"agree": 3, "disagree": 0}, "on_each_pair's_order": {"agree": 3, "disagree": 0}}, "all methods": {"on_each_member's_sign": {"agree": 3, "disagree": 0}, "on_each_pair's_order": {"agree": 2, "disagree": 1}}, "HSE06-D3(BJ) against r²SCAN+rVV10": {"on_each_member's_sign": {"agree": 3, "disagree": 0}, "on_each_pair's_order": {"agree": 3, "disagree": 0}, "mean_difference": -0.00667, "mean_absolute_difference_as_percent_of_the_mean_size": 5.5, "mean_absolute_difference_in_changes_between_members_as_percent_of_their_mean_size": 20.8}, "rev-vdW-DF2 against r²SCAN+rVV10": {"on_each_member's_sign": {"agree": 3, "disagree": 0}, "on_each_pair's_order": {"agree": 3, "disagree": 0}, "mean_difference": -0.0267, "mean_absolute_difference_as_percent_of_the_mean_size": 3.6, "mean_absolute_difference_in_changes_between_members_as_percent_of_their_mean_size": 3.8}, "RPBE against r²SCAN+rVV10": {"on_each_member's_sign": {"agree": 3, "disagree": 0}, "on_each_pair's_order": {"agree": 2, "disagree": 1}, "mean_difference": 0.283, "mean_absolute_difference_as_percent_of_the_mean_size": 38.6, "mean_absolute_difference_in_changes_between_members_as_percent_of_their_mean_size": 77.4}}}, {"quantity": "the saddle's energy from the gas, in eV", "methods_and_checks": ["Plane-wave PAW DFT on slabs in VASP 6.6.1, with no zero-point terms. A learned potential proposed the structures, r²SCAN+rVV10 converged them, and any other method is a single point on those. This sort of step missed our check against measurements. Against 2 measured activation energies of water's and methanol's sticking on Si(001), with zero-point terms added, r²SCAN+rVV10 was off by 0.45 eV on average (123% of their mean size), and too low in each. On the same structures the error was 0.27 eV (74%) in HSE06-D3(BJ), 0.33 eV (92%) in rev-vdW-DF2, 0.15 eV (40%) in RPBE. An apparent activation energy of sticking is only a rough measure of the saddle's energy from the gas. No precursor was checked. These checks, and any counts of repeated searches, are from calculations in our DFT code, another code. On our DFT code's structures for 81 cases, VASP's barriers and energies differed from that code's by a mean 0.016 eV in r²SCAN+rVV10 (1.4% of their mean size), by 0.009 eV or less in HSE06-D3(BJ) and RPBE (under 1%), and by 0.031 eV in rev-vdW-DF2 (3%). In the 38 quickest of 64 cases that were repeated whole, r²SCAN+rVV10's values differed by a median 0.013 eV (1%). But three of those searches ended with another path or site, and had values up to fourfold, or 1.5 eV, apart. RPBE has no dispersion term, so can put a state that dispersion binds, as it does a large adsorbed molecule, far too high. The methods' agreement is therefore also counted without it."], "members": [{"member": "bare amorphous Al₂O₃", "note": "It lies at whichever site of one amorphous patch its own search chose, so a difference from another member can be that of their sites.", "r²SCAN+rVV10": -1.54, "HSE06-D3(BJ)": -1.61, "rev-vdW-DF2": -1.4, "RPBE": -0.16}, {"member": "bare amorphous HfO₂", "note": "It lies at whichever site of one amorphous patch its own search chose, so a difference from another member can be that of their sites.", "r²SCAN+rVV10": -0.96, "HSE06-D3(BJ)": -1.05, "rev-vdW-DF2": -0.74, "RPBE": 1.35}, {"member": "bare amorphous InGaZnO₄", "note": "Its own record lists a doubt. It lies at whichever site of one amorphous patch its own search chose, so a difference from another member can be that of their sites. Its saddle is very loose, or another motion's.", "r²SCAN+rVV10": -1.04, "HSE06-D3(BJ)": -0.98, "rev-vdW-DF2": -0.77, "RPBE": 0.87}], "agreement": {"margin": 0.03, "all methods but RPBE": {"on_each_member's_sign": {"agree": 3, "disagree": 0}, "on_each_pair's_order": {"agree": 2, "disagree": 1}}, "all methods": {"on_each_member's_sign": {"agree": 1, "disagree": 2}, "on_each_pair's_order": {"agree": 2, "disagree": 1}}, "HSE06-D3(BJ) against r²SCAN+rVV10": {"on_each_member's_sign": {"agree": 3, "disagree": 0}, "on_each_pair's_order": {"agree": 2, "disagree": 1}, "mean_difference": -0.0333, "mean_absolute_difference_as_percent_of_the_mean_size": 6.2, "mean_absolute_difference_in_changes_between_members_as_percent_of_their_mean_size": 25.9}, "rev-vdW-DF2 against r²SCAN+rVV10": {"on_each_member's_sign": {"agree": 3, "disagree": 0}, "on_each_pair's_order": {"agree": 2, "disagree": 0, "too_close_to_tell": 1}, "mean_difference": 0.21, "mean_absolute_difference_as_percent_of_the_mean_size": 17.8, "mean_absolute_difference_in_changes_between_members_as_percent_of_their_mean_size": 22.4}, "RPBE against r²SCAN+rVV10": {"on_each_member's_sign": {"agree": 1, "disagree": 2}, "on_each_pair's_order": {"agree": 3, "disagree": 0}, "mean_difference": 1.87, "mean_absolute_difference_as_percent_of_the_mean_size": 158.2, "mean_absolute_difference_in_changes_between_members_as_percent_of_their_mean_size": 160.3}}}, {"quantity": "the adsorption energy, in eV", "methods_and_checks": ["Plane-wave PAW DFT on slabs in VASP 6.6.1, with no zero-point terms. A learned potential proposed the structures, r²SCAN+rVV10 converged them, and any other method is a single point on those. This sort of step missed our check against measurements. Against 2 measured activation energies of water's and methanol's sticking on Si(001), with zero-point terms added, r²SCAN+rVV10 was off by 0.45 eV on average (123% of their mean size), and too low in each. On the same structures the error was 0.27 eV (74%) in HSE06-D3(BJ), 0.33 eV (92%) in rev-vdW-DF2, 0.15 eV (40%) in RPBE. An apparent activation energy of sticking is only a rough measure of the saddle's energy from the gas. No precursor was checked. These checks, and any counts of repeated searches, are from calculations in our DFT code, another code. On our DFT code's structures for 81 cases, VASP's barriers and energies differed from that code's by a mean 0.016 eV in r²SCAN+rVV10 (1.4% of their mean size), by 0.009 eV or less in HSE06-D3(BJ) and RPBE (under 1%), and by 0.031 eV in rev-vdW-DF2 (3%). In the 38 quickest of 64 cases that were repeated whole, r²SCAN+rVV10's values differed by a median 0.013 eV (1%). But three of those searches ended with another path or site, and had values up to fourfold, or 1.5 eV, apart. RPBE has no dispersion term, so can put a state that dispersion binds, as it does a large adsorbed molecule, far too high. The methods' agreement is therefore also counted without it."], "members": [{"member": "bare amorphous Al₂O₃", "note": "It lies at whichever site of one amorphous patch its own search chose, so a difference from another member can be that of their sites.", "r²SCAN+rVV10": -1.97, "HSE06-D3(BJ)": -1.98, "rev-vdW-DF2": -1.82, "RPBE": -0.78}, {"member": "bare amorphous HfO₂", "note": "It lies at whichever site of one amorphous patch its own search chose, so a difference from another member can be that of their sites.", "r²SCAN+rVV10": -1.77, "HSE06-D3(BJ)": -1.85, "rev-vdW-DF2": -1.51, "RPBE": 0.19}, {"member": "bare amorphous InGaZnO₄", "note": "Its own record lists a doubt. It lies at whichever site of one amorphous patch its own search chose, so a difference from another member can be that of their sites.", "r²SCAN+rVV10": -2.0, "HSE06-D3(BJ)": -1.99, "rev-vdW-DF2": -1.72, "RPBE": -0.22}], "agreement": {"margin": 0.03, "all methods but RPBE": {"on_each_member's_sign": {"agree": 3, "disagree": 0}, "on_each_pair's_order": {"agree": 2, "disagree": 0, "too_close_to_tell": 1}}, "all methods": {"on_each_member's_sign": {"agree": 2, "disagree": 1}, "on_each_pair's_order": {"agree": 2, "disagree": 0, "too_close_to_tell": 1}}, "HSE06-D3(BJ) against r²SCAN+rVV10": {"on_each_member's_sign": {"agree": 3, "disagree": 0}, "on_each_pair's_order": {"agree": 2, "disagree": 0, "too_close_to_tell": 1}, "mean_difference": -0.0267, "mean_absolute_difference_as_percent_of_the_mean_size": 1.7, "mean_absolute_difference_in_changes_between_members_as_percent_of_their_mean_size": 39.1}, "rev-vdW-DF2 against r²SCAN+rVV10": {"on_each_member's_sign": {"agree": 3, "disagree": 0}, "on_each_pair's_order": {"agree": 2, "disagree": 0, "too_close_to_tell": 1}, "mean_difference": 0.23, "mean_absolute_difference_as_percent_of_the_mean_size": 12.0, "mean_absolute_difference_in_changes_between_members_as_percent_of_their_mean_size": 56.5}, "RPBE against r²SCAN+rVV10": {"on_each_member's_sign": {"agree": 2, "disagree": 1}, "on_each_pair's_order": {"agree": 2, "disagree": 0, "too_close_to_tell": 1}, "mean_difference": 1.64, "mean_absolute_difference_as_percent_of_the_mean_size": 85.9, "mean_absolute_difference_in_changes_between_members_as_percent_of_their_mean_size": 334.8}}}, {"quantity": "the reaction energy, in eV", "methods_and_checks": ["Plane-wave PAW DFT on slabs in VASP 6.6.1, with no zero-point terms. A learned potential proposed the structures, r²SCAN+rVV10 converged them, and any other method is a single point on those. This sort of step missed our check against measurements. Against 2 measured activation energies of water's and methanol's sticking on Si(001), with zero-point terms added, r²SCAN+rVV10 was off by 0.45 eV on average (123% of their mean size), and too low in each. On the same structures the error was 0.27 eV (74%) in HSE06-D3(BJ), 0.33 eV (92%) in rev-vdW-DF2, 0.15 eV (40%) in RPBE. An apparent activation energy of sticking is only a rough measure of the saddle's energy from the gas. No precursor was checked. These checks, and any counts of repeated searches, are from calculations in our DFT code, another code. On our DFT code's structures for 81 cases, VASP's barriers and energies differed from that code's by a mean 0.016 eV in r²SCAN+rVV10 (1.4% of their mean size), by 0.009 eV or less in HSE06-D3(BJ) and RPBE (under 1%), and by 0.031 eV in rev-vdW-DF2 (3%). In the 38 quickest of 64 cases that were repeated whole, r²SCAN+rVV10's values differed by a median 0.013 eV (1%). But three of those searches ended with another path or site, and had values up to fourfold, or 1.5 eV, apart. RPBE has no dispersion term, so can put a state that dispersion binds, as it does a large adsorbed molecule, far too high. The methods' agreement is therefore also counted without it."], "members": [{"member": "bare amorphous Al₂O₃", "note": "It lies at whichever site of one amorphous patch its own search chose, so a difference from another member can be that of their sites.", "r²SCAN+rVV10": -2.7, "HSE06-D3(BJ)": -2.81, "rev-vdW-DF2": -2.61, "RPBE": -1.33}, {"member": "bare amorphous HfO₂", "note": "It lies at whichever site of one amorphous patch its own search chose, so a difference from another member can be that of their sites.", "r²SCAN+rVV10": -2.7, "HSE06-D3(BJ)": -2.87, "rev-vdW-DF2": -2.34, "RPBE": -0.52}, {"member": "bare amorphous InGaZnO₄", "note": "Its own record lists a doubt. It lies at whichever site of one amorphous patch its own search chose, so a difference from another member can be that of their sites.", "r²SCAN+rVV10": -2.77, "HSE06-D3(BJ)": -2.79, "rev-vdW-DF2": -2.34, "RPBE": -0.65}], "agreement": {"margin": 0.03, "all methods but RPBE": {"on_each_member's_sign": {"agree": 3, "disagree": 0}, "on_each_pair's_order": {"agree": 0, "disagree": 3}}, "all methods": {"on_each_member's_sign": {"agree": 3, "disagree": 0}, "on_each_pair's_order": {"agree": 0, "disagree": 3}}, "HSE06-D3(BJ) against r²SCAN+rVV10": {"on_each_member's_sign": {"agree": 3, "disagree": 0}, "on_each_pair's_order": {"agree": 0, "disagree": 1, "too_close_to_tell": 2}, "mean_difference": -0.1, "mean_absolute_difference_as_percent_of_the_mean_size": 3.7, "mean_absolute_difference_in_changes_between_members_as_percent_of_their_mean_size": 214.3}, "rev-vdW-DF2 against r²SCAN+rVV10": {"on_each_member's_sign": {"agree": 3, "disagree": 0}, "on_each_pair's_order": {"agree": 0, "disagree": 1, "too_close_to_tell": 2}, "mean_difference": 0.293, "mean_absolute_difference_as_percent_of_the_mean_size": 10.8, "mean_absolute_difference_in_changes_between_members_as_percent_of_their_mean_size": 485.7}, "RPBE against r²SCAN+rVV10": {"on_each_member's_sign": {"agree": 3, "disagree": 0}, "on_each_pair's_order": {"agree": 1, "disagree": 1, "too_close_to_tell": 1}, "mean_difference": 1.89, "mean_absolute_difference_as_percent_of_the_mean_size": 69.4, "mean_absolute_difference_in_changes_between_members_as_percent_of_their_mean_size": 1157.1}}}]}